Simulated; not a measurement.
{"formula": "MnO", "space_group": "P6_3mc", "property": "band gap and magnetic moments under pressure", "method": {"name": "r²SCAN+U (U = 1.7 eV on Mn), from cells of slightly less and more volume with the shape and atoms relaxed, at 0 K", "program": "dft", "known_error": "In our tests of r²SCAN on nine mostly stiff crystals without moments, the gap's dE/d ln V was on average 1.0 eV from the measured one and its dE/dP 7 meV per GPa, though a soft crystal's error per GPa can be many times that, and those tests say nothing of a magnet's slopes."}, "notes": ["The remaining notes are on the crystal's structure and ground state.", "In our tests on oxides of divalent Mn or Ni, the gap in r²SCAN with a U was mostly too narrow, by up to 1.8 eV.", "r²SCAN+U can choose the wrong magnetic order, or give one to a crystal that really has none."], "caution": "Some of these results are doubtful; see the notes after them.", "values": {"gap_slope_with_pressure_meV_per_GPa": -2.3, "gap_slope_with_log_volume_eV": 0.27, "least_direct_gap_slope_with_log_volume_eV": 0.31, "log_moment_slope_with_log_volume": 0.16, "hydrostatic_bulk_modulus_GPa": 116}, "measured": ["Measured on MnO (rock salt, Fm-3m): bulk modulus 149.22 GPa (280 K, isothermal, pulse ultrasonics).", "Measured on MnO (manganosite, Fm-3m): bulk modulus 142 GPa (adiabatic, compression data refitted with Birch-Murnaghan equation).", "Measured on MnO (Fm-3m): bulk modulus 149 GPa (300 K, adiabatic)."], "structure": {"cell": {"a": 3.363, "c": 5.431}, "sites": [["Mn", "2b", "1/3", "2/3", 0], ["O", "2b", "1/3", "2/3", 0.3781]], "relaxed_in": "r²SCAN+U (U = 1.7 eV on Mn)", "starting_structure": "a measured one from the Crystallography Open Database"}, "ground_state": {"method": "r²SCAN+U", "program": "dft", "energy_above_hull_meV_per_atom": 0, "band_gap_eV": 1.08, "magnetic_order": "antiferromagnetic"}, "notes_on_the_results": {"notes": ["With 2% less and more volume (steps of 0.02 in ln V), and the shape and atoms relaxed, in the same magnetic order, the pressure changes by +2.39 and −2.24 GPa, which is a bulk modulus of 116 GPa. Each 1% of volume changes a by 0.36% and c by 0.28%.", "The r²SCAN+U gap changes by −6 meV when squeezed and by +5 meV when stretched, so dE/d ln V is 0.27 eV and dE/dP is −2.3 meV per GPa.", "The least direct gap changes by −7 meV when squeezed and by +6 meV when stretched, so its dE/d ln V is 0.31 eV and its dE/dP is −2.7 meV per GPa.", "The integral of the spin density's size, which is 2.36 μB per atom, changes by −0.33% when squeezed and by +0.32% when stretched, so d ln m/d ln V is 0.16.", "A slope of under 1 eV in the volume is within the method's error, so even its sign is unsure.", "The remaining notes are on the crystal's structure and ground state.", "The lowest calculated mixture of competing phases rests on the fitted energy of Mn, with which that metal's compounds are usually off by 0.1 eV for each of its atoms, and seldom by over 0.3. Alloys and other metal-rich compounds of Mn are left out in r²SCAN+U, and one of them might lower the mixture.", "In its magnetic order, a distortion strains the crystal by up to 1.5% and shifts atoms by up to 0.06 Å, which is averaged out in the structure that is given."]}, "run_times": {"this_property": ["r²SCAN+U relaxation in a fixed cell, 6 runs (8 atoms, 350 k-points, spin-polarised): from 11 s (1 step) to 17 s (4 steps) on 16 vCPUs (AMD EPYC), summing to 86 s.", "r²SCAN+U single point with band energies, 3 runs (8 atoms, 350 k-points, spin-polarised): from 10 s (bands at 70 k-points) to 13 s (bands at 65 k-points) on 16 vCPUs (AMD EPYC), summing to 33 s.", "Together these used 32 vCPU-minutes."]}}